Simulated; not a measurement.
{"property": "how strain changes a hop's barrier", "host": "bixbyite Sc2O3", "formula": "Sc2O3", "defect": "N on a site of O paired with a vacancy of O", "symbol": "N_O–v_O", "method": "Plane-wave PAW DFT, in a supercell of 160 sites with one k-point away from Γ, Gaussian smearing of 0.01 eV and no symmetry, at 0 K and without vibrations, dispersion or spin–orbit coupling. The starts are the lowest form and the highest saddle of the lowest path for long-range travel that a search with elastic bands had found in r²SCAN, without strain and with an older build. That path keeps the vacancy within 4.4 Å of the guest. r²SCAN relaxed the atoms to 0.005 eV/Å without strain, and to 0.01 at each strain of the series. The saddle, to twice those forces, came from a minimum-mode search that tested its curvature and order once but not its ends, and was mostly followed by relaxations across that mode and our own Newton steps along it. HSE06 and PBEsol each moved the atoms again, without strain. Each method has its own lattice and elastic constants, and its cutoff's middle is 570 eV in r²SCAN, 510 eV in HSE06 and 510 eV in PBEsol. Each relaxed cell was searched for lower electronic states. A strained one starts from the unstrained structure and magnetic order, so another form may come lower under strain. Dipoles come from the stress less the perfect supercell's, averaged over the defect's own symmetry. Charged formation energies have Kumagai and Oba's correction, with r²SCAN's static permittivity and its slope in the strain. Their dipoles take the band edge's own slope, in place of the program's estimated offset. A barrier is a plain difference of energies.", "known_error": "This kind missed its check against measurements. The main methods missed five measured migration volumes, all small, by 93% of their mean size on average. Only one was in a host with a gap, germanium, where r²SCAN has the right sign but over twice the size. No saddle's anisotropy was checked. A migration volume can depend on the supercell's size, mostly in oxides and Ge. In r²SCAN a larger supercell changed 13 of 77 migration volumes by over 10% and 0.5 Å³, with a median of 19% among those. Ten of them were among the 32 in oxides, and two among the five in Ge.", "definitions": "Strain and stress are positive in tension. The conventional cell's a lies along x and its b in the plane of x and y, and tensors are listed as xx, yy, zz, yz, xz and xy. The elastic dipole is minus the formation energy's slope in the strain, with the atoms' chemical potentials fixed. The relaxation volume is that energy's slope in the pressure, where 1 Å³ is 6.24 meV/GPa. It's the crystal's change of volume at a fixed number of sites. An atom's listed neighbours are only its nearest, and may leave out bonds that are over about a tenth longer. So these volumes and the series leave out the new site that a vacancy's atom may take elsewhere, which its formation volume and enthalpy would include. A charged defect's values depend on where its electrons go, and have the Fermi level tied to the valence band's top unless they name the conduction band. Where a strain splits either edge, dipoles and slopes take its mean. The barrier is the saddle's energy over the lowest form's, which needn't lie beside it, and leaves out the defect's formation. The migration dipole is the saddle's less the mean over the lowest form's orientations, and a positive migration volume means that pressure raises the barrier. Under biaxial strain the crystal is a film on the named plane with a free face, and under uniaxial stress a bar along the named direction with free sides, both by linear elasticity. Slopes are for the printed orientation under each equivalent plane or direction. The series takes at each sign the one that lowers the energy most, as if the defect could turn, and does so for the form and the saddle separately, so it gives the easiest copy of this hop, which needn't be enough for long-range travel. The barrier's slopes hold only while a strain splits the lowest form's orientations by less than kT.", "notes": ["Another saddle on the path lay within 0.15 eV of this one, and could become the highest under strain.", "Another form lay within 0.15 eV of the lowest, and could fall below it under strain.", "This charge needn't be the stable one at a given Fermi level.", "In r²SCAN the search for lower electronic states lowered the saddle by 0.08 eV, and the values are for that lower state."], "host_crystal": {"space_group": "Ia-3", "a_b_c_Å": {"r²SCAN": [9.834, 9.834, 9.834], "HSE06": [9.825, 9.825, 9.825], "PBEsol": [9.788, 9.788, 9.788]}, "volume_per_atom_Å3": {"r²SCAN": 11.89, "HSE06": 11.85, "PBEsol": 11.72}, "bulk_modulus_GPa": {"r²SCAN": 182, "HSE06": 182, "PBEsol": 179}, "elastic_constants_in_r²SCAN_GPa": {"C11": 288, "C12": 129, "C44": 93}, "band_gap_eV": {"r²SCAN": 4.44, "HSE06": 5.71, "PBEsol": 3.86}, "gap_under_pressure_meV_per_GPa": {"r²SCAN": 8.3, "HSE06": 8.1, "PBEsol": 6.1}}, "lowest_form": {"charge": -1, "net_spin_μB": 0, "structure_in_r²SCAN": {"point_group_within_0.1_Å": "1", "in_words": "One N has 4 Sc at 2.05 to 2.09 Å, and lies on a site of O, which in the perfect crystal has 4 neighbours at a mean 2.12 Å. A site of O, which in the perfect crystal has 4 neighbours at a mean 2.12 Å, is empty, with 4 Sc at 2.07 to 2.20 Å from its middle.", "nearest_atoms_Å": ["N 0.05 0.23 -1.30", "Sc -1.44 1.26 -2.28", "Sc 1.35 0.97 0.11", "Sc -1.10 -1.14 -0.23", "Sc 1.30 -1.12 -2.27", "Sc 1.36 -1.18 2.61", "Sc -0.80 1.33 2.62"]}, "elastic_dipole_eV": {"r²SCAN": [3.8, 4.4, 3.2, -0.6, 0.3, -0.6], "HSE06": [3.7, 4.2, 3.2, -0.6, 0.4, -0.6], "PBEsol": [3.3, 4.0, 2.9, -0.5, 0.4, -0.6]}, "relaxation_volume_Å3": {"r²SCAN": 3.3, "HSE06": 3.3, "PBEsol": 3.1}, "relaxation_volume_with_the_Fermi_level_at_the_conduction_band_Å3": {"r²SCAN": 2.0, "HSE06": 2.0, "PBEsol": 2.1}}, "saddle": {"charge": -1, "net_spin_μB": 0, "structure_in_r²SCAN": {"point_group_within_0.1_Å": "1", "in_words": "One N has 4 Sc at 2.00 to 2.11 Å, and lies on a site of O, which in the perfect crystal has 4 neighbours at a mean 2.12 Å. One O lies between the sites, with 2 Sc at 1.97 to 2.11 Å and 1 Sc at 2.32 Å. A site of O, which in the perfect crystal has 4 neighbours at a mean 2.12 Å, is empty, with 4 Sc at 2.06 to 2.21 Å from its middle. A site of O, which in the perfect crystal has 4 neighbours at a mean 2.12 Å, is empty, with 2 Sc at 1.98 to 2.07 Å and 2 Sc at 2.23 to 2.28 Å from its middle. The host's other largest moves are O by 0.32 Å. The largest moments, in μB, are -0.26 on Sc, 0.25 on Sc, 0.20 on Sc and 0.18 on Sc.", "nearest_atoms_Å": ["N 0.85 -1.90 0.41", "O -0.22 0.85 0.23", "Sc -0.62 -0.92 -0.53", "Sc -0.33 1.66 2.17", "Sc 2.10 -3.23 -0.48", "Sc 1.89 1.65 -0.32", "Sc -2.75 1.70 -0.49", "Sc 2.06 -1.14 1.92", "Sc -0.31 -3.21 1.57", "Sc 2.15 -0.47 -3.01", "Sc -0.42 1.72 -2.61", "Sc -2.89 -0.46 1.99", "O 0.72 2.93 0.89"]}, "elastic_dipole_eV": {"r²SCAN": [1.0, 10.7, 2.0, 2.9, 2.5, -1.3], "HSE06": [1.1, 10.5, 2.3, 3.0, 2.3, -1.3], "PBEsol": [1.8, 11.7, 2.1, 1.8, 2.6, -0.9]}, "relaxation_volume_Å3": {"r²SCAN": 4.0, "HSE06": 4.1, "PBEsol": 4.6}, "relaxation_volume_with_the_Fermi_level_at_the_conduction_band_Å3": {"r²SCAN": 2.7, "HSE06": 2.8, "PBEsol": 3.7}}, "hop": {"largest_moves_between_its_ends": "O by (2.3, -0.5, -2.3) Å", "barrier_eV": {"r²SCAN": 2.54, "HSE06": 2.73, "PBEsol": 2.39}, "migration_dipole_eV": {"r²SCAN": [-2.8, 7.0, -1.7, 2.9, 2.5, -1.3], "HSE06": [-2.6, 6.8, -1.4, 3.0, 2.3, -1.3], "PBEsol": [-1.6, 8.2, -1.3, 1.8, 2.6, -0.9]}, "migration_volume_Å3": {"r²SCAN": 0.7, "HSE06": 0.8, "PBEsol": 1.6}, "slopes_of_the_barrier": {"meV_per_%_of_biaxial_strain": {"(0 0 1)": {"r²SCAN": -57, "HSE06": -55, "PBEsol": -78}, "(0 1 0)": {"r²SCAN": 108, "HSE06": 99, "PBEsol": 105}, "(1 0 0)": {"r²SCAN": -78, "HSE06": -76, "PBEsol": -84}}, "meV_per_%_of_strain_under_uniaxial_stress": {"[1 1 0]": {"r²SCAN": -6, "HSE06": -5, "PBEsol": -19}, "[1 -1 0]": {"r²SCAN": -38, "HSE06": -37, "PBEsol": -40}, "[1 0 -1]": {"r²SCAN": 71, "HSE06": 66, "PBEsol": 72}, "[1 0 1]": {"r²SCAN": 11, "HSE06": 10, "PBEsol": 8}, "[0 1 -1]": {"r²SCAN": 7, "HSE06": 8, "PBEsol": -9}, "[0 1 1]": {"r²SCAN": -66, "HSE06": -66, "PBEsol": -55}}}, "classical_rates_with_an_assumed_prefactor_of_1e13_per_s": {"at_400_°C": {"log10_of_hops_per_s": {"r²SCAN": -6.0, "HSE06": -7.5, "PBEsol": -4.9}, "factor_at_1_GPa_of_pressure": {"r²SCAN": 0.93, "HSE06": 0.92, "PBEsol": 0.84}, "range_of_the_methods_in_decades": 2.5}}}, "agreement_of_the_methods": "Each of the defect's volumes and slopes has 3 methods. Of the 14 that aren't close to zero, they differ on the sign of 1 (the uniaxial slope for the barrier on [0 1 -1]), and their range is a median 15% of the largest size.", "series_in_r²SCAN": {"hydrostatic_pressure": {"volume_change_%": [-1.5, 0.0, 1.5], "pressure_GPa": [2.83, 0.0, -2.64], "lowest_form": {"mean_distance_from_N_to_its_4_nearest_Sc_Å": [2.06, 2.069, 2.078], "mean_distance_from_an_empty_site_of_O_to_its_neighbours_Å": [2.13, 2.147, 2.164]}, "saddle": {"mean_distance_from_N_to_its_4_nearest_Sc_Å": [2.047, 2.053, 2.059], "mean_distance_from_an_empty_site_of_O_to_its_neighbours_less_any_that_has_left_its_site_Å": [2.126, 2.141, 2.159]}, "barrier_eV": [2.546, 2.537, 2.521]}, "biaxial_strain_on_(0 0 1)_unless_another_is_named": {"strain_%": [-2.0, -1.0, 0.0, 1.0, 2.0], "stress_GPa": [-6.42, -3.11, 0.0, 2.92, 5.64], "volume_change_per_unit_strain": 1.1, "lowest_form": {"plane": ["(0 1 0)", "(0 1 0)", null, "(0 0 1)", "(0 0 1)"], "mean_distance_from_N_to_its_4_nearest_Sc_Å": [2.053, 2.061, 2.069, 2.076, 2.084], "mean_distance_from_an_empty_site_of_O_to_its_neighbours_Å": [2.121, 2.134, 2.147, 2.156, 2.164]}, "saddle": {"plane": ["(0 1 0)", "(0 1 0)", null, "(1 0 0)", "(1 0 0)"], "mean_distance_from_N_to_its_4_nearest_Sc_Å": [2.043, 2.048, 2.053, 2.054, 2.056], "mean_distance_from_an_empty_site_of_O_to_its_neighbours_less_any_that_has_left_its_site_Å": [2.117, 2.128, 2.141, 2.154, 2.168]}, "barrier_eV": [2.326, 2.436, 2.537, 2.46, 2.365]}, "uniaxial_stress_along_[1 1 0]_unless_another_is_named": {"strain_%": [-1.0, 0.0, 1.0], "stress_GPa": [-2.34, 0.0, 2.25], "volume_change_per_unit_strain": 0.42, "lowest_form": {"direction": ["[1 0 -1]", null, "[1 -1 0]"], "mean_distance_from_N_to_its_4_nearest_Sc_Å": [2.068, 2.069, 2.073], "mean_distance_from_an_empty_site_of_O_to_its_neighbours_Å": [2.146, 2.147, 2.15]}, "saddle": {"direction": ["[1 0 -1]", null, "[0 1 1]"], "mean_distance_from_N_to_its_4_nearest_Sc_Å": [2.053, 2.053, 2.054], "mean_distance_from_an_empty_site_of_O_to_its_neighbours_less_any_that_has_left_its_site_Å": [2.136, 2.141, 2.146]}, "barrier_eV": [2.472, 2.537, 2.482]}}, "run_times": ["r²SCAN relaxation and search for lower states of the perfect supercell, in the DFT code (160 atoms): 311 s on 8 vCPUs (AMD EPYC).", "r²SCAN relaxation and search for lower states, in the DFT code (159 atoms): 859 s on 8 vCPUs (AMD EPYC 9755).", "r²SCAN relaxations and searches for lower states under strain of the perfect supercell, in the DFT code, 7 runs (160 atoms): 551 to 1,122 s each on 8 vCPUs (AMD EPYC).", "r²SCAN relaxations and searches for lower states under strain, in the DFT code (159 atoms): 8,742 s on 8 vCPUs (AMD EPYC 9755).", "r²SCAN saddle search and search for lower states, in the DFT code (159 atoms): 5,646 s on 8 vCPUs (AMD EPYC 9755).", "r²SCAN saddle searches and searches for lower states under strain, in the DFT code (159 atoms): 4,928 s on 8 vCPUs (AMD EPYC 9755).", "HSE06 relaxation and search for lower states of the perfect supercell, in the DFT code (160 atoms): 33 s on one H200.", "HSE06 relaxation and search for lower states, in the DFT code (159 atoms): 52 s on one H100.", "HSE06 saddle search and search for lower states, in the DFT code (159 atoms): 90 s on one H100.", "PBEsol relaxation and search for lower states of the perfect supercell, in the DFT code (160 atoms): 114 s on 8 vCPUs (AMD EPYC).", "PBEsol relaxation and search for lower states, in the DFT code (159 atoms): 466 s on 8 vCPUs (AMD EPYC 9755).", "PBEsol saddle search and search for lower states, in the DFT code (159 atoms): 2,890 s on 8 vCPUs (AMD EPYC 9755)."]}